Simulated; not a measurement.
{"formula": "BaPrCuTe3", "space_group": "Cmcm", "property": "effective masses", "method": {"name": "r²SCAN+rVV10 without spin–orbit coupling or phonons, as the bare bands' conductivity masses, averaged over each edge's carriers at 300 K", "program": "Our DFT code and BoltzTraP2 26.3.1", "known_error": "We have no test with 4f electrons in the core, and in our tests against HSE06 with spin–orbit coupling, r²SCAN's mean masses were 8% off for the electrons of 12 semiconductors and 13% off for the holes of nine, which were mostly too light."}, "notes": ["A carrier's mass is the harmonic mean over directions.", "The distance to the next band is the least at one k-point, among the states within 0.1 eV of the edge.", "Spin–orbit coupling on its heavy atoms can change the masses markedly.", "Real 4f levels, which are left out, can lie within the gap, and then take the place of a band edge.", "Coordinates of k are in the reciprocal axes of the conventional cell.", "The remaining notes are on the crystal's structure and ground state.", "Pr is calculated as trivalent, with its 4f electrons held in the core, so their moment and levels are left out. Its PAW file is pslibrary's, regenerated with an added f projector that was set by agreement with VASP.", "r²SCAN+rVV10 puts Cu's and Ag's filled d levels too high, so such a compound's gap is typically 0.6 to 1.1 eV too narrow, and can close.", "With spin–orbit coupling a gap in r²SCAN+rVV10 is usually too narrow, so it needn't be nearer the real one than the gap without.", "The ground state's values with spin–orbit coupling are our DFT code's without it, plus the changes that VASP finds in r²SCAN, since our DFT code can't add it with our PAW files that hold 4f electrons in the core."], "caution": "The crystal's structure or ground state is in some doubt; see the notes after the results.", "structure": {"cell": {"a": 4.486, "b": 14.842, "c": 11.722}, "sites": [["Ba", "4c", 0, 0.2522, 0.25], ["Pr", "4a", 0, 0, 0], ["Cu", "4c", 0, 0.5332, 0.25], ["Te", "4c", 0, 0.9294, 0.25], ["Te", "8f", 0, 0.3589, 0.5695]], "relaxed_in": "r²SCAN+rVV10", "starting_structure": "a calculated one from the Materials Project"}, "values": {"electron_mass_mₑ": 0.51, "electron_masses_by_direction_mₑ": {"along a": 0.29, "along c": 0.81, "along b": 0.82}, "electron_density_of_states_mass_mₑ": 0.58, "effective_density_of_conduction_states_at_300_K_per_cm3": 1.1e+19, "conduction_bottom_at": "zone-boundary point k = (0, 1, 0)", "distance_to_the_next_conduction_band_eV": 0.35, "hole_mass_mₑ": 0.55, "hole_masses_by_direction_mₑ": {"along a": 0.39, "along c": 0.56, "along b": 0.88}, "hole_density_of_states_mass_mₑ": 0.69, "effective_density_of_valence_states_at_300_K_per_cm3": 1.4e+19, "valence_top_at": "Γ", "distance_to_the_next_valence_band_eV": 0.0}, "ground_state": {"method": "r²SCAN+rVV10", "program": "our DFT code", "energy_above_hull_meV_per_atom": 0, "magnetic_order_without_4f_moments": "none"}, "notes_on_the_results": {"notes": ["The remaining notes are on the crystal's structure and ground state.", "The ground state's band edges weren't searched for again with spin–orbit coupling, so its gap with that may be too wide."]}, "run_times": {"this_property": ["Our DFT code, r²SCAN+rVV10 single point with band energies, 6 runs (12 atoms, 81 k-points): from 17 s (bands at 34 k-points) to 38 s (bands at 320 k-points) on 16 vCPUs (Intel Xeon), summing to 2.7 min.", "BoltzTraP2, band interpolation and Boltzmann transport (12 atoms, 6 bands, 610 irreducible k-points): 10 s on 4 vCPUs (AMD EPYC).", "Together these used 44 vCPU-minutes."]}}